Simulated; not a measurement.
{"material": "amorphous Al₀.₉Si₀.₁O₁.₅₅ on SiGe", "family": "amorphous insulators on silicon, germanium and other cubic channels", "design": {"channel": "SiGe", "host": "Al", "guest": "Si", "share": 0.1, "nitrogen": 0}, "what": "one periodic stack of amorphous Al₀.₉Si₀.₁O₁.₅₅ and SiGe(001), with two interfaces", "formula": "Al50Ge44O103Si50", "method": "A stack is periodic, with two abrupt interfaces on SiGe(001), and has no native oxide, interlayer, hydrogen or fixed charge. The insulator has just enough extra anions to take the electrons of the faces' cut bonds. The channel is an unstrained, ordered cell of eight atoms, and not a random alloy. The insulator was melted and quenched between the faces by the learned potential PET-MAD, with every mass set to 25 u, under restraints that keep the channel whole, its back bonds free of anions, the anions apart and the film unpolarised. Then r²SCAN relaxed it for up to about eight steps at one k-point, with the channel's inner planes held, and lined up the two sides by the potentials at their atoms. The insulator's edges are medians over 6 cells of the glass alone, which PET-MAD quenched and r²SCAN relaxed. They are from PBE0 with 1/ε∞ of exact exchange, in one snapshot of PET-MAD's zero-point and 300 K vibrations. The channel's edges are HSE06's at r²SCAN's lattice, with the valence edge raised as spin–orbit coupling raises r²SCAN's. The code is our DFT code, but for the channel's lattice and spin–orbit shift and the glass's ε∞, which are VASP's.", "check_against_measurements": {"summary": "This method failed its check, against internal photoemission from one group on 12 channels and photoemission from seven groups on silicon. Between channels, a change in the insulator's conduction edge over the channel's valence edge was 0.68 eV off (root mean square), where 0.5 was allowed and predicting no change gives 0.70. A change of insulator was 0.69 eV off for electrons, against 0.64, and 0.87 for holes, against 0.92. Without silica, both were about twice as far off as predicting no change. Against internal photoemission, the conduction edges of insulators other than silica lay 0.5 eV too low on silicon, on average, and 0.5 eV too high on germanium. Barriers for holes were 0.7 eV too high on average, and Al₂O₃'s and HfO₂'s on silicon 0.9 to 2.3 eV too high. Nine of the alloy channels weren't compared, SiGe among them. The channel's gap, which the barrier for electrons subtracts, is unchecked, as are the density, the permittivity and the bonds.", "properties": {}}, "caveats": ["The potential feels no long-range field, and it sets where the ions near the interface end up, and so the interface's dipole. Melting eight pairs again in r²SCAN moved their mean barriers by up to 0.7 eV, and the standard errors leave that out.", "A stack has a gap if r²SCAN gives it over 0.3 eV at its one k-point. The others are averaged in, and the mean is unsound if they are the majority.", "By our own rule, a cell is partly crystallised if its cations' strongest Bragg peak is over half a perfect crystal's. Glassy ones have 0.15 to 0.4 of it, and some lie between.", "The hybrid's gaps of these glasses can miss those of real films by about 2 eV either way. Silica's is 9.9 eV against a measured 8.9 (Afanas'ev and Stesmans, 2000)."], "this_stack": {"electron_barrier_ev": 2.05, "hole_barrier_ev": 4.569, "r2scan_gap_at_one_k_point_ev": 0.183}, "mean_of_all_stacks": {"electron_barrier_ev": 2.174, "hole_barrier_ev": 4.445, "percent_with_a_gap": 80.0}, "partly_crystallised": false, "strongest_bragg_peak_of_the_cations": 0.197, "mean_atom_of_the_channel_faces": {"bonds_to_insulator_anions": 1.938, "bonds_to_insulator_cations": 0.0, "bonds_along_the_face": 0.0, "share_with_under_four_bonds": 0.062}, "largest_force_left_ev_angstrom": 0.023, "quench_ps": 14.1, "structure_from_learned_potential": {"lattice_angstrom": [[11.106, 0.0, 0.0], [0.0, 11.106, 0.0], [0.0, 0.0, 31.69]], "sites_fractional": [["Si", 0.0309, 0.0063, 0.4368], ["Ge", 0.2338, 0.2188, 0.432], ["Si", 0.0499, 0.516, 0.4401], ["Ge", 0.2386, 0.7477, 0.4432], ["Si", 0.5221, 0.0371, 0.447], ["Ge", 0.7484, 0.2319, 0.442], ["Si", 0.5268, 0.5157, 0.4405], ["Ge", 0.7477, 0.7134, 0.4497], ["Si", 0.1307, 0.3757, 0.3923], ["Ge", 0.3923, 0.1181, 0.3926], ["Si", 0.1298, 0.8739, 0.3919], ["Ge", 0.3894, 0.6306, 0.3985], ["Si", 0.6281, 0.3732, 0.3973], ["Ge", 0.8848, 0.1176, 0.3966], ["Si", 0.6242, 0.8741, 0.4062], ["Ge", 0.8888, 0.6154, 0.3994], ["Si", 0.0019, 0.2499, 0.3513], ["Ge", 0.253, 0.0007, 0.3495], ["Si", 0.0016, 0.747, 0.3519], ["Ge", 0.2563, 0.5066, 0.3516], ["Si", 0.507, 0.2543, 0.3508], ["Ge", 0.7454, 0.9957, 0.3549], ["Si", 0.5083, 0.7576, 0.3542], ["Ge", 0.7513, 0.5006, 0.3529], ["Si", 0.1223, 0.125, 0.3067], ["Ge", 0.3778, 0.375, 0.3067], ["Si", 0.1223, 0.625, 0.3067], ["Ge", 0.3778, 0.875, 0.3067], ["Si", 0.6223, 0.125, 0.3067], ["Ge", 0.8778, 0.375, 0.3067], ["Si", 0.6223, 0.625, 0.3067], ["Ge", 0.8778, 0.875, 0.3067], ["Si", 0.0027, 0.0, 0.2628], ["Ge", 0.2472, 0.25, 0.2628], ["Si", 0.0027, 0.5, 0.2628], ["Ge", 0.2472, 0.75, 0.2628], ["Si", 0.5027, 0.0, 0.2628], ["Ge", 0.7472, 0.25, 0.2628], ["Si", 0.5027, 0.5, 0.2628], ["Ge", 0.7472, 0.75, 0.2628], ["Si", 0.1223, 0.375, 0.219], ["Ge", 0.3778, 0.125, 0.219], ["Si", 0.1223, 0.875, 0.219], ["Ge", 0.3778, 0.625, 0.219], ["Si", 0.6223, 0.375, 0.219], ["Ge", 0.8778, 0.125, 0.219], ["Si", 0.6223, 0.875, 0.219], ["Ge", 0.8778, 0.625, 0.219], ["Si", 0.0027, 0.25, 0.1752], ["Ge", 0.2472, 0.0, 0.1752], ["Si", 0.0027, 0.75, 0.1752], ["Ge", 0.2472, 0.5, 0.1752], ["Si", 0.5027, 0.25, 0.1752], ["Ge", 0.7472, 0.0, 0.1752], ["Si", 0.5027, 0.75, 0.1752], ["Ge", 0.7472, 0.5, 0.1752], ["Si", 0.1223, 0.125, 0.1314], ["Ge", 0.3778, 0.375, 0.1314], ["Si", 0.1223, 0.625, 0.1314], ["Ge", 0.3778, 0.875, 0.1314], ["Si", 0.6223, 0.125, 0.1314], ["Ge", 0.8778, 0.375, 0.1314], ["Si", 0.6223, 0.625, 0.1314], ["Ge", 0.8778, 0.875, 0.1314], ["Si", 0.9975, 0.0081, 0.0898], ["Ge", 0.2437, 0.252, 0.0862], ["Si", 0.9984, 0.5088, 0.0868], ["Ge", 0.2482, 0.7469, 0.087], ["Si", 0.4955, 0.009, 0.0886], ["Ge", 0.7458, 0.2477, 0.0885], ["Si", 0.5038, 0.5026, 0.0885], ["Ge", 0.7451, 0.7492, 0.0864], ["Si", 0.1197, 0.3858, 0.0444], ["Ge", 0.3767, 0.1311, 0.0415], ["Si", 0.1117, 0.8784, 0.0495], ["Ge", 0.394, 0.6339, 0.0434], ["Si", 0.6175, 0.3699, 0.0468], ["Ge", 0.8804, 0.1342, 0.0442], ["Si", 0.6186, 0.8872, 0.0479], ["Ge", 0.8751, 0.6296, 0.0394], ["Si", 0.9794, 0.2828, 0.0017], ["Ge", 0.2453, 0.9871, 0.004], ["Si", 0.9698, 0.7954, 0.0025], ["Ge", 0.2789, 0.4884, 0.0044], ["Si", 0.4851, 0.2728, 0.9984], ["Ge", 0.747, 0.0044, 0.0017], ["Si", 0.4799, 0.7971, 0.0018], ["Ge", 0.7539, 0.475, 0.0018], ["O", 0.1247, 0.1113, 0.4524], ["O", 0.6712, 0.7948, 0.7704], ["Si", 0.8534, 0.3447, 0.8424], ["Al", 0.8372, 0.7983, 0.774], ["O", 0.5701, 0.9176, 0.7016], ["O", 0.7212, 0.4593, 0.6397], ["O", 0.8656, 0.9503, 0.7703], ["O", 0.2377, 0.8156, 0.4982], ["Al", 0.2654, 0.3737, 0.6843], ["O", 0.5631, 0.5251, 0.8726], ["O", 0.4654, 0.6813, 0.8106], ["O", 0.4714, 0.331, 0.6171], ["O", 0.9772, 0.5258, 0.6788], ["O", 0.7046, 0.6777, 0.6768], ["Al", 0.686, 0.3214, 0.7465], ["O", 0.825, 0.1641, 0.6499], ["Al", 0.9519, 0.5832, 0.7895], ["Al", 0.119, 0.7519, 0.597], ["O", 0.5546, 0.1651, 0.8584], ["Al", 0.6605, 0.0449, 0.8515], ["O", 0.8566, 0.8845, 0.9965], ["O", 0.3777, 0.4773, 0.6789], ["Al", 0.7774, 0.7522, 0.63], ["Al", 0.37, 0.6241, 0.6957], ["Al", 0.0534, 0.436, 0.8681], ["O", 0.5814, 0.31, 0.7914], ["Si", 0.9302, 0.4243, 0.7108], ["O", 0.4025, 0.6434, 0.5261], ["Al", 0.1057, 0.1205, 0.5653], ["O", 0.0325, 0.4352, 0.4817], ["O", 0.2322, 0.6452, 0.7202], ["O", 0.0941, 0.9718, 0.5539], ["O", 0.7472, 0.1729, 0.7359], ["O", 0.2004, 0.1533, 0.8806], ["Al", 0.701, 0.5167, 0.9046], ["Al", 0.685, 0.1585, 0.6217], ["O", 0.5175, 0.6505, 0.7207], ["Al", 0.8865, 0.1467, 0.7065], ["O", 0.2735, 0.7912, 0.5868], ["O", 0.8142, 0.718, 0.4999], ["Al", 0.3118, 0.206, 0.7463], ["O", 0.6125, 0.0341, 0.7974], ["Al", 0.9177, 0.6961, 0.8739], ["O", 0.9283, 0.4686, 0.8307], ["O", 0.1896, 0.0055, 0.9517], ["O", 0.4274, 0.0337, 0.4858], ["O", 0.9479, 0.3951, 0.6126], ["O", 0.8684, 0.4811, 0.542], ["O", 0.9588, 0.703, 0.7487], ["Si", 0.5553, 0.9228, 0.5936], ["O", 0.5389, 0.795, 0.9557], ["Al", 0.1912, 0.6339, 0.8442], ["O", 0.0509, 0.9903, 0.8176], ["O", 0.5335, 0.4581, 0.5526], ["O", 0.5408, 0.2255, 0.9546], ["Al", 0.6172, 0.4316, 0.8271], ["O", 0.353, 0.2309, 0.8042], ["O", 0.4478, 0.105, 0.7468], ["O", 0.666, 0.4906, 0.9565], ["O", 0.4045, 0.7458, 0.6613], ["Al", 0.2684, 0.2673, 0.8489], ["Si", 0.546, 0.3244, 0.5739], ["O", 0.3266, 0.9653, 0.6882], ["O", 0.5702, 0.1592, 0.6634], ["Al", 0.4535, 0.634, 0.8633], ["Al", 0.9319, 0.3567, 0.5134], ["Si", 0.4138, 0.501, 0.5258], ["O", 0.3759, 0.314, 0.8908], ["O", 0.2715, 0.5443, 0.9531], ["Al", 0.8002, 0.469, 0.5941], ["Al", 0.8258, 0.114, 0.7842], ["O", 0.4432, 0.9646, 0.6257], ["O", 0.4222, 0.0321, 0.9165], ["O", 0.1314, 0.63, 0.4549], ["Al", 0.3796, 0.1532, 0.5182], ["O", 0.9594, 0.2913, 0.6919], ["Al", 0.2969, 0.9587, 0.7418], ["Al", 0.5636, 0.7686, 0.6757], ["O", 0.0436, 0.7915, 0.9593], ["O", 0.8911, 0.8586, 0.634], ["O", 0.6298, 0.6039, 0.4595], ["Al", 0.2898, 0.4417, 0.9126], ["Al", 0.0832, 0.8623, 0.5162], ["Al", 0.5032, 0.1666, 0.7991], ["O", 0.0973, 0.6034, 0.6138], ["O", 0.6505, 0.0308, 0.5921], ["O", 0.0497, 0.2228, 0.9637], ["O", 0.8728, 0.3728, 0.9862], ["O", 0.4193, 0.8802, 0.7701], ["O", 0.7905, 0.4429, 0.7246], ["Al", 0.2059, 0.3127, 0.5286], ["O", 0.8074, 0.2781, 0.8015], ["Al", 0.272, 0.014, 0.8979], ["Al", 0.007, 0.9599, 0.6457], ["O", 0.0267, 0.7396, 0.5488], ["Al", 0.473, 0.0368, 0.6779], ["O", 0.3555, 0.8708, 0.9979], ["O", 0.9564, 0.2956, 0.8754], ["Al", 0.0504, 0.0184, 0.7552], ["Al", 0.5166, 0.8913, 0.9126], ["Al", 0.0565, 0.9137, 0.9243], ["Al", 0.6786, 0.5147, 0.6865], ["Al", 0.5714, 0.9273, 0.7572], ["O", 0.7312, 0.3893, 0.867], ["Al", 0.9574, 0.2464, 0.6353], ["O", 0.9637, 0.1523, 0.7598], ["O", 0.1369, 0.8636, 0.6403], ["O", 0.6247, 0.8145, 0.6223], ["O", 0.6461, 0.9403, 0.8895], ["O", 0.9899, 0.0224, 0.6973], ["Al", 0.5787, 0.6599, 0.7721], ["Al", 0.1786, 0.9127, 0.8322], ["Al", 0.888, 0.6494, 0.5414], ["O", 0.995, 0.9177, 0.4751], ["Al", 0.9394, 0.9913, 0.8582], ["O", 0.4429, 0.7888, 0.8774], ["Al", 0.0651, 0.2053, 0.9094], ["O", 0.6885, 0.2894, 0.5865], ["Si", 0.0518, 0.4858, 0.6359], ["O", 0.3124, 0.5573, 0.8698], ["O", 0.3253, 0.9759, 0.839], ["O", 0.3741, 0.3633, 0.9872], ["Al", 0.4938, 0.3062, 0.6697], ["O", 0.4441, 0.4571, 0.477], ["O", 0.8178, 0.6397, 0.5926], ["O", 0.051, 0.2668, 0.5405], ["O", 0.5883, 0.3848, 0.7067], ["O", 0.6596, 0.5362, 0.7899], ["O", 0.9967, 0.4495, 0.7557], ["O", 0.2054, 0.088, 0.753], ["O", 0.8196, 0.2777, 0.4884], ["O", 0.993, 0.0583, 0.9055], ["O", 0.1473, 0.3726, 0.9067], ["O", 0.4966, 0.2244, 0.5418], ["O", 0.8155, 0.6158, 0.9016], ["O", 0.3552, 0.2423, 0.6908], ["Al", 0.1226, 0.7196, 0.7468], ["O", 0.2266, 0.3525, 0.7398], ["O", 0.124, 0.5915, 0.7931], ["O", 0.1541, 0.8747, 0.7539], ["Al", 0.3921, 0.83, 0.823], ["O", 0.1483, 0.3837, 0.6487], ["O", 0.4889, 0.8719, 0.5526], ["Al", 0.4764, 0.1874, 0.9063], ["O", 0.8774, 0.7018, 0.8189], ["O", 0.1624, 0.3782, 0.8274], ["Al", 0.1454, 0.4337, 0.7754], ["O", 0.2544, 0.1715, 0.5548], ["O", 0.9423, 0.8492, 0.884], ["O", 0.2894, 0.4373, 0.5413], ["O", 0.2401, 0.7672, 0.8227], ["Al", 0.3098, 0.8665, 0.6394], ["O", 0.041, 0.1201, 0.6176], ["O", 0.0621, 0.6037, 0.8744], ["O", 0.2886, 0.2555, 0.4838], ["O", 0.8138, 0.0729, 0.8407], ["O", 0.6343, 0.1249, 0.4584], ["Al", 0.3606, 0.7857, 0.5398], ["O", 0.1726, 0.8911, 0.8874]]}, "structure_after_r2scan": {"lattice_angstrom": [[11.106, 0.0, 0.0], [0.0, 11.106, 0.0], [0.0, 0.0, 31.69]], "sites_fractional": [["Si", 0.0273, 0.0024, 0.4322], ["Ge", 0.2294, 0.218, 0.4284], ["Si", 0.0424, 0.5125, 0.4356], ["Ge", 0.2327, 0.7425, 0.4391], ["Si", 0.5168, 0.0338, 0.443], ["Ge", 0.7412, 0.231, 0.4394], ["Si", 0.5229, 0.5116, 0.437], ["Ge", 0.7401, 0.7138, 0.4453], ["Si", 0.1273, 0.3729, 0.3898], ["Ge", 0.3888, 0.1195, 0.3904], ["Si", 0.1283, 0.8709, 0.389], ["Ge", 0.3856, 0.6291, 0.397], ["Si", 0.6252, 0.3706, 0.3952], ["Ge", 0.8792, 0.1174, 0.3954], ["Si", 0.6208, 0.8717, 0.4049], ["Ge", 0.8837, 0.6167, 0.3973], ["Si", 0.9985, 0.247, 0.3501], ["Ge", 0.2519, 0.9993, 0.3481], ["Si", 0.9995, 0.7451, 0.3502], ["Ge", 0.2542, 0.5047, 0.3505], ["Si", 0.5052, 0.253, 0.3492], ["Ge", 0.7425, 0.9939, 0.3536], ["Si", 0.506, 0.7558, 0.353], ["Ge", 0.7493, 0.4985, 0.3515], ["Si", 0.1223, 0.125, 0.3067], ["Ge", 0.3778, 0.375, 0.3067], ["Si", 0.1223, 0.625, 0.3067], ["Ge", 0.3778, 0.875, 0.3067], ["Si", 0.6223, 0.125, 0.3067], ["Ge", 0.8778, 0.375, 0.3067], ["Si", 0.6223, 0.625, 0.3067], ["Ge", 0.8778, 0.875, 0.3067], ["Si", 0.0027, 0.0, 0.2628], ["Ge", 0.2472, 0.25, 0.2628], ["Si", 0.0027, 0.5, 0.2628], ["Ge", 0.2472, 0.75, 0.2628], ["Si", 0.5027, 0.0, 0.2628], ["Ge", 0.7472, 0.25, 0.2628], ["Si", 0.5027, 0.5, 0.2628], ["Ge", 0.7472, 0.75, 0.2628], ["Si", 0.1223, 0.375, 0.219], ["Ge", 0.3778, 0.125, 0.219], ["Si", 0.1223, 0.875, 0.219], ["Ge", 0.3778, 0.625, 0.219], ["Si", 0.6223, 0.375, 0.219], ["Ge", 0.8778, 0.125, 0.219], ["Si", 0.6223, 0.875, 0.219], ["Ge", 0.8778, 0.625, 0.219], ["Si", 0.0027, 0.25, 0.1752], ["Ge", 0.2472, 0.0, 0.1752], ["Si", 0.0027, 0.75, 0.1752], ["Ge", 0.2472, 0.5, 0.1752], ["Si", 0.5027, 0.25, 0.1752], ["Ge", 0.7472, 0.0, 0.1752], ["Si", 0.5027, 0.75, 0.1752], ["Ge", 0.7472, 0.5, 0.1752], ["Si", 0.1223, 0.125, 0.1314], ["Ge", 0.3778, 0.375, 0.1314], ["Si", 0.1223, 0.625, 0.1314], ["Ge", 0.3778, 0.875, 0.1314], ["Si", 0.6223, 0.125, 0.1314], ["Ge", 0.8778, 0.375, 0.1314], ["Si", 0.6223, 0.625, 0.1314], ["Ge", 0.8778, 0.875, 0.1314], ["Si", 0.0004, 0.0039, 0.0895], ["Ge", 0.244, 0.2513, 0.0855], ["Si", 0.9986, 0.5072, 0.0857], ["Ge", 0.2487, 0.7462, 0.0868], ["Si", 0.4936, 0.0087, 0.0881], ["Ge", 0.7426, 0.2507, 0.0889], ["Si", 0.5041, 0.5009, 0.0871], ["Ge", 0.7473, 0.7463, 0.0861], ["Si", 0.1199, 0.3841, 0.0421], ["Ge", 0.3717, 0.1262, 0.0393], ["Si", 0.111, 0.873, 0.0477], ["Ge", 0.3895, 0.6294, 0.0412], ["Si", 0.6136, 0.365, 0.0438], ["Ge", 0.8859, 0.1426, 0.0458], ["Si", 0.6059, 0.8752, 0.0473], ["Ge", 0.8708, 0.6237, 0.0368], ["Si", 0.9801, 0.2844, 0.9985], ["Ge", 0.2412, 0.9804, 0.0015], ["Si", 0.9707, 0.7864, 0.0014], ["Ge", 0.2775, 0.4837, 0.0004], ["Si", 0.4796, 0.2655, 0.9954], ["Ge", 0.7645, 0.9856, 0.0173], ["Si", 0.4718, 0.7888, 0.9977], ["Ge", 0.7494, 0.4675, 0.9986], ["O", 0.1216, 0.1074, 0.4469], ["O", 0.6543, 0.7856, 0.766], ["Si", 0.84, 0.3297, 0.8405], ["Al", 0.8204, 0.786, 0.7699], ["O", 0.5513, 0.905, 0.6977], ["O", 0.7051, 0.4542, 0.6318], ["O", 0.8565, 0.9363, 0.7632], ["O", 0.2307, 0.8072, 0.4942], ["Al", 0.2467, 0.3601, 0.6823], ["O", 0.5499, 0.5141, 0.8678], ["O", 0.4498, 0.6711, 0.8065], ["O", 0.4519, 0.3191, 0.6116], ["O", 0.9617, 0.5133, 0.6749], ["O", 0.6874, 0.6649, 0.6729], ["Al", 0.6656, 0.3065, 0.739], ["O", 0.8073, 0.1506, 0.6465], ["Al", 0.9319, 0.569, 0.7866], ["Al", 0.1075, 0.7395, 0.5925], ["O", 0.5429, 0.1552, 0.8542], ["Al", 0.6459, 0.0318, 0.8472], ["O", 0.8627, 0.8852, 0.9916], ["O", 0.3621, 0.4607, 0.6759], ["Al", 0.7603, 0.7461, 0.6273], ["Al", 0.3529, 0.6091, 0.6917], ["Al", 0.0394, 0.4244, 0.8657], ["O", 0.5694, 0.3004, 0.7858], ["Si", 0.9142, 0.4111, 0.7068], ["O", 0.3996, 0.6357, 0.5201], ["Al", 0.0965, 0.1163, 0.5615], ["O", 0.0221, 0.4332, 0.4772], ["O", 0.2111, 0.6289, 0.7138], ["O", 0.0885, 0.9694, 0.548], ["O", 0.7344, 0.1616, 0.732], ["O", 0.1864, 0.1413, 0.8772], ["Al", 0.6861, 0.5038, 0.901], ["Al", 0.6665, 0.1432, 0.6188], ["O", 0.498, 0.6412, 0.7173], ["Al", 0.8737, 0.134, 0.7026], ["O", 0.2618, 0.7754, 0.5825], ["O", 0.8063, 0.7191, 0.4955], ["Al", 0.2958, 0.1862, 0.7426], ["O", 0.5956, 0.0225, 0.7934], ["Al", 0.904, 0.6849, 0.8707], ["O", 0.9141, 0.4534, 0.8274], ["O", 0.1793, 0.998, 0.9495], ["O", 0.4195, 0.0274, 0.4812], ["O", 0.933, 0.3859, 0.6082], ["O", 0.8611, 0.4822, 0.5379], ["O", 0.9355, 0.6835, 0.7441], ["Si", 0.5388, 0.9108, 0.5908], ["O", 0.5346, 0.7842, 0.9522], ["Al", 0.1758, 0.6225, 0.839], ["O", 0.0356, 0.9722, 0.8143], ["O", 0.528, 0.4491, 0.5495], ["O", 0.5316, 0.2139, 0.9511], ["Al", 0.6064, 0.4211, 0.8222], ["O", 0.3388, 0.2163, 0.7998], ["O", 0.4402, 0.0975, 0.7412], ["O", 0.6583, 0.4765, 0.9533], ["O", 0.3875, 0.7301, 0.6568], ["Al", 0.255, 0.2534, 0.845], ["Si", 0.5343, 0.313, 0.5701], ["O", 0.3088, 0.9491, 0.6842], ["O", 0.5496, 0.1471, 0.6592], ["Al", 0.4386, 0.6221, 0.8593], ["Al", 0.9257, 0.3556, 0.5102], ["Si", 0.4105, 0.493, 0.522], ["O", 0.3629, 0.3014, 0.8863], ["O", 0.2693, 0.5362, 0.9483], ["Al", 0.7945, 0.4744, 0.5896], ["Al", 0.8143, 0.1017, 0.7804], ["O", 0.4258, 0.9527, 0.6221], ["O", 0.4116, 0.022, 0.9127], ["O", 0.1266, 0.625, 0.4497], ["Al", 0.369, 0.1444, 0.514], ["O", 0.9438, 0.2795, 0.6868], ["Al", 0.2691, 0.932, 0.7365], ["Al", 0.5453, 0.7552, 0.6727], ["O", 0.0372, 0.7775, 0.9568], ["O", 0.873, 0.8527, 0.6308], ["O", 0.6272, 0.5998, 0.4547], ["Al", 0.2785, 0.4305, 0.9085], ["Al", 0.0765, 0.8576, 0.5118], ["Al", 0.4907, 0.1569, 0.7947], ["O", 0.079, 0.5921, 0.6091], ["O", 0.6354, 0.0165, 0.5887], ["O", 0.0419, 0.2126, 0.9614], ["O", 0.8714, 0.3695, 0.9817], ["O", 0.3977, 0.8696, 0.7658], ["O", 0.773, 0.4276, 0.7185], ["Al", 0.201, 0.3075, 0.5261], ["O", 0.7974, 0.2582, 0.8006], ["Al", 0.2598, 0.0041, 0.8965], ["Al", 0.9921, 0.9506, 0.641], ["O", 0.0178, 0.7353, 0.5442], ["Al", 0.4539, 0.0261, 0.6759], ["O", 0.3512, 0.8665, 0.9905], ["O", 0.9425, 0.2845, 0.8742], ["Al", 0.0293, 0.9984, 0.7509], ["Al", 0.5026, 0.878, 0.9089], ["Al", 0.0448, 0.9023, 0.9228], ["Al", 0.6653, 0.501, 0.6801], ["Al", 0.55, 0.9189, 0.7531], ["O", 0.7161, 0.3772, 0.8631], ["Al", 0.9353, 0.2351, 0.6304], ["O", 0.9512, 0.1383, 0.7553], ["O", 0.1218, 0.8539, 0.6342], ["O", 0.6068, 0.8021, 0.6193], ["O", 0.6299, 0.9252, 0.8841], ["O", 0.9783, 0.0131, 0.6919], ["Al", 0.5637, 0.65, 0.7682], ["Al", 0.1651, 0.9033, 0.8314], ["Al", 0.8776, 0.6501, 0.5372], ["O", 0.9913, 0.9118, 0.4698], ["Al", 0.9265, 0.977, 0.856], ["O", 0.4267, 0.7759, 0.874], ["Al", 0.0536, 0.1937, 0.9073], ["O", 0.6708, 0.2689, 0.5837], ["Si", 0.0378, 0.4742, 0.6323], ["O", 0.2974, 0.5442, 0.8639], ["O", 0.312, 0.9643, 0.8365], ["O", 0.3702, 0.3568, 0.983], ["Al", 0.4711, 0.2945, 0.6643], ["O", 0.443, 0.4485, 0.4733], ["O", 0.8066, 0.6403, 0.5882], ["O", 0.0447, 0.2641, 0.5364], ["O", 0.5731, 0.3717, 0.699], ["O", 0.6476, 0.5272, 0.7852], ["O", 0.9774, 0.434, 0.7521], ["O", 0.1909, 0.0663, 0.7493], ["O", 0.8122, 0.2759, 0.486], ["O", 0.9808, 0.0468, 0.9026], ["O", 0.1355, 0.3626, 0.9038], ["O", 0.4853, 0.2198, 0.5356], ["O", 0.8014, 0.601, 0.8964], ["O", 0.3344, 0.2269, 0.6863], ["Al", 0.0987, 0.6989, 0.7407], ["O", 0.2077, 0.3354, 0.737], ["O", 0.1063, 0.5771, 0.7884], ["O", 0.1268, 0.8542, 0.7456], ["Al", 0.3758, 0.8192, 0.8195], ["O", 0.1353, 0.3742, 0.6447], ["O", 0.4757, 0.8618, 0.5488], ["Al", 0.466, 0.1772, 0.9028], ["O", 0.8636, 0.6922, 0.8155], ["O", 0.1458, 0.3624, 0.8242], ["Al", 0.1249, 0.4161, 0.7726], ["O", 0.246, 0.1652, 0.5514], ["O", 0.9309, 0.8363, 0.8822], ["O", 0.2841, 0.4332, 0.5371], ["O", 0.2221, 0.7584, 0.8184], ["Al", 0.2951, 0.8531, 0.6353], ["O", 0.0226, 0.1121, 0.6121], ["O", 0.0476, 0.5919, 0.8697], ["O", 0.2803, 0.2504, 0.4807], ["O", 0.8002, 0.0504, 0.8356], ["O", 0.6284, 0.1219, 0.4544], ["Al", 0.3499, 0.7735, 0.536], ["O", 0.1607, 0.8811, 0.8858]]}, "definitions": "The barrier for holes is the channel's valence edge less the insulator's, and that for electrons is the insulator's conduction edge less the channel's. By our own rule, the glass's valence edge passes over one filled level for every 20 anions, which in oxides usually puts it 0.2 to 0.7 eV under the highest, and with nitrogen can put it further. Its conduction edge passes over up to as many empty levels that are spread over fewer than ten atoms.", "run_times": ["r²SCAN and HSE06 on the channel's crystal in our DFT code (8 atoms): 40 s on 16 vCPUs (AMD EPYC).", "melt, quench and vibrations of the glass with PET-MAD, 6 runs (125 atoms): 2,697 to 4,099 s each on 4 vCPUs (AMD EPYC).", "r²SCAN relaxation of the glass in our DFT code, 6 runs (125 atoms): 99 to 333 s each on 16 vCPUs (AMD EPYC, Intel Xeon).", "levels of the glass in our DFT code, once with HSE06 and twice with dielectric-dependent PBE0, 6 runs (125 atoms): 133 to 356 s each on 16 vCPUs (AMD EPYC, Intel Xeon).", "melt and quench of the insulator on the channel with PET-MAD, 10 runs (247 atoms): 710 to 1,237 s each on 16 vCPUs (AMD EPYC, Intel Xeon).", "r²SCAN relaxation of the stack in our DFT code, 10 runs (247 atoms): 106 to 240 s each on 16 vCPUs (AMD EPYC)."]}